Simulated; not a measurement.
{"formula": "KSi", "space_group": "P-43n", "property": "elastic stiffness", "method": {"name": "r²SCAN, from the stresses under strains of about 1% with the atoms relaxed, at 0 K", "program": "dft", "known_error": "In our tests of r²SCAN on semiconductors and insulators without moments, the bulk modulus was typically 6% from the measured one (167 crystals), and the shear modulus 4%, mostly too high (57)."}, "notes": ["The constants are the independent ones, in Voigt's notation.", "The first three moduli are a polycrystal's, as Hill's means of Reuss's and Voigt's bounds, and they give the sound speeds and the Debye temperature. The hydrostatic bulk modulus is a single crystal's, in the limit of zero pressure. The minimum conductivity is Cahill's estimate of what vibrations alone would carry in the same solid fully disordered, at high temperature, and isn't the crystal's.", "An elastically stable crystal can still have unstable vibrations.", "The remaining notes are on the crystal's structure and ground state.", "The gap in r²SCAN is typically 20 to 30% too narrow, by our tests."], "structure": {"cell": {"a": 12.621}, "sites": [["K", "8e", 0.1663, 0.1663, 0.1663], ["K", "24i", 0.0658, 0.1407, 0.6634], ["Si", "8e", 0.4324, 0.4324, 0.4324], ["Si", "24i", 0.0623, 0.4269, 0.6831]], "relaxed_in": "r²SCAN", "starting_structure": "a measured one from the Crystallography Open Database"}, "values": {"bulk_modulus_GPa": 17.8, "shear_modulus_GPa": 9.7, "young_modulus_GPa": 24.5, "poisson_ratio": 0.27, "elastically_stable": true, "elastic_constants_GPa": {"C11": 33.6, "C12": 9.9, "C44": 8.4}, "density_g_per_cm3": 1.78, "hydrostatic_bulk_modulus_GPa": 17.8, "bulk_modulus_bounds_GPa": [17.8, 17.8], "shear_modulus_bounds_GPa": [9.5, 9.8], "universal_anisotropy_index": 0.13, "bulk_over_shear_modulus": 1.85, "young_moduli_along_x_y_z_GPa": [29.1, 29.1, 29.1], "linear_compressibilities_along_x_y_z_per_TPa": [18.7, 18.7, 18.7], "longitudinal_sound_speed_km_per_s": 4.16, "transverse_sound_speed_km_per_s": 2.33, "mean_sound_speed_km_per_s": 2.6, "debye_temperature_K": 245, "minimum_lattice_thermal_conductivity_W_per_m_K": 0.49}, "ground_state": {"method": "r²SCAN", "program": "dft", "energy_above_hull_meV_per_atom": 0, "magnetic_order": "none"}, "run_times": {"this_property": ["r²SCAN relaxation in a fixed cell for the elastic constants, 3 runs (64 atoms, 3×3×3 k-mesh): from 28 s (1 step) to 88 s (4 steps) on 16 vCPUs (AMD EPYC), summing to 3.3 min."]}}